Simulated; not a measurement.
{"formula": "Gd2Hf2O7", "space_group": "C2/m", "property": "band gap", "method": {"name": "HSE06, without phonons or spin–orbit coupling, but for the values that name the coupling", "program": "dft"}, "notes": ["That is with the moments along c, and is only an estimate, since a magnet's band edges may be other states in the two methods.", "Coordinates of k are in the reciprocal axes of the conventional cell.", "The remaining notes are on the crystal's structure and ground state.", "r²SCAN can choose the wrong magnetic order, or give one to a crystal that really has none."], "values": {"band_gap_eV": 5.72, "gap_type": "indirect", "valence_top_at": "zone-boundary point k = (0, 1, 0.5)", "conduction_bottom_at": "Γ", "least_direct_gap_eV": 5.92, "least_direct_gap_at": "Γ", "band_gap_with_spin_orbit_eV": 5.71}, "structure": {"cell": {"a": 6.945, "b": 9.613, "c": 5.563, "beta": 100.14}, "sites": [["Gd", "4g", 0, 0.3085, 0], ["Hf", "4i", 0.2558, 0, 0.3999], ["O", "2c", 0, 0, 0.5], ["O", "4i", 0.4417, 0, 0.7254], ["O", "8j", 0.2316, 0.1703, 0.202]], "relaxed_in": "r²SCAN", "starting_structure": "a calculated one from the Alexandria database"}, "ground_state": {"method": "r²SCAN", "program": "dft", "energy_above_hull_meV_per_atom": 117, "band_gap_eV": 4.6, "band_gap_with_spin_orbit_eV": 4.59, "magnetic_order": "antiferromagnetic"}, "notes_on_the_results": {"notes": ["The gap with spin–orbit coupling is HSE06's, less the 0.01 eV that the coupling takes from the gap in r²SCAN on this structure.", "The remaining notes are on the crystal's structure and ground state.", "The crystal lies 117 meV per atom above another structure of this formula, one from the Materials Project in space group Fd-3m."], "on_the_method": {"known_error": "In our tests on crystals other than halides to which it gave 4 to 6 eV, HSE06 missed 14 measured band gaps by 0.4 eV on average, nearly always too narrow, and 28 edges of absorption by as much, either way."}}, "run_times": {"this_property": ["HSE06 single point with band energies (11 atoms, 30 k-points, bands at 6 k-points, spin-polarised): 61 s on 16 vCPUs (AMD EPYC)."]}}